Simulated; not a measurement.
{"step": "Al(Me-amd)(CH3)* → Al(Me-amd)* + CH3*", "abbreviations": {"Me-amd": "N,N'-dimethylacetamidinate, C4H9N2"}, "face": "Rh(111)", "about": "Part of a network of reactions for the thermal atomic layer deposition of Rh on itself. The slab was cut from the crystal at rev-vdW-DF2's lattice (a = 3.811 Å), and is 6.6 Å thick, with its lowest 50% of atoms held. In rev-vdW-DF2's tests of this slab with Cl, CO and an adatom, a finer k-mesh than the energies' moved an energy of adsorption by up to 0.01 eV (0.6%), a wider cell (where the site was the same) by 0.04 eV (2.1%), and more held layers by 0.06 eV (3.0%), where the percentages are of those energies' mean size. The clean slab has no moment in rev-vdW-DF2, but r²SCAN+rVV10 has a magnetic state that is 3 meV an atom lower, which isn't used.", "method": "Plane-wave PAW DFT in our DFT code. rev-vdW-DF2 made the structures and vibrations, from starts that learned potentials proposed, and r²SCAN+rVV10, optB88-vdW and RPBE are single points on those structures. optB88-vdW is close kin to rev-vdW-DF2, so their agreement shows little, and RPBE has no dispersion, so it binds large fragments too weakly. A star marks what is adsorbed. Each fragment is alone in its cell on a clean face, where a film that grows is crowded and rough. Energies are electronic, with no zero-point energy unless they say so. The slab is Rh64, with its lowest 32 atoms held, in a cell of 1.01 nm² by 25 Å, with a dipole correction. Its k-mesh is 2×2 shifted for structures and 3×3 shifted for energies, which are extrapolated from a Gaussian smearing of 0.2 eV. Each energy had a search for lower electronic states. rev-vdW-DF2's also tested for a magnet, and the other methods have spin only where it found one. Wavenumbers are with the slab held still, so by the reduced mass the stretch of a bond to one of its atoms is too low, by up to about half where that atom is much the lighter. Reactants and products are each at their lowest found, and apart, from runs that aren't among those timed here. Atoms count as bonded within 1.22 times the sum of their covalent radii plus 0.1 Å, and hollows of different stacking aren't told apart.", "search": "The learned potential PET-MAD began 18 scans and 40 guesses with the bonds half made, and refined the lowest, which it also tried at 24 other places. Another learned potential climbed from 32 copies of the lowest tops. A second search began from a low pose of Al(Me-amd)(CH3)* that DFT had relaxed, and DFT also tried pulling that apart. DFT tried 2 of the lowest paths, and a lower one may exist. Moves between sites and conformers are taken to be faster than the step. One calculator jumped between all these structures, which is the likely cause of any warning on its trajectory's energy.", "known_errors": ["Against 15 barriers of small molecules on Ru, Rh, Ir and NiAl, derived from measurements (three are those of functionals that match molecular beams, one of them RPBE), the mean absolute error was 0.41 eV (46% of the mean size) in rev-vdW-DF2, 0.50 (55%) in r²SCAN+rVV10, 0.35 (39%) in optB88-vdW and 0.16 (18%) in RPBE. On average rev-vdW-DF2 put the 7 from the gas 0.56 eV (77%) too low, the 5 splittings on the surface 0.29 eV (31%) too low and the 3 recombinations 0.28 eV (22%) too high. In rev-vdW-DF2, 29 differences between them of over 0.2 eV (0.87 on average) were 58% off, and 86% had the right sign. So rev-vdW-DF2 missed our pass mark (0.2 eV and 25%, with differences under 50% off and 85% right in sign). RPBE met it. Trends between faces are barely tested. No measured case had a halogen, a precursor or a large ligand, or was on Mo or a silicide.", "In all 26 whole reactions that were checked against tabulated enthalpies (of metal halides, carbonyls and RuO₄), all four methods put the way from the gaseous precursor to the film too far uphill, by a mean 1.6 to 1.9 eV a molecule (47% to 57% of the mean size). Their spread doesn't show this error, and how it's shared among the steps is unknown.", "A random 162 steps were searched again on PET-MAD alone, about three times as hard and from another seed. In rev-vdW-DF2 its top was over 0.1 eV lower (about 14% of a typical barrier) in 24, and that much higher in 11. Only 10 of the lower ones were converged saddles that lead to the products, and those were at most 0.5 eV lower.", "As a test of the program alone, VASP made r²SCAN+rVV10 single points on the same structures for 1099 steps of smaller fragments without spin. Its barriers differed from our DFT code's by a mean 0.004 eV (0.6% of their mean size), and by at most 0.03."], "outcome": "On the lowest proposed path DFT found no saddle, and its start relaxed straight to the products. The top is no stationary point: DFT relaxed it with its reacting coordinates held where PET-MAD's path was highest, and with springs on any other bond within the adsorbate that was about to part.", "top_above_the_reactants_eV": {"rev-vdW-DF2": 0.7, "r²SCAN+rVV10": 0.81, "optB88-vdW": 0.67, "RPBE": -0.1, "range": "0.91 eV, 160% of their mean size (0.14 eV without RPBE)"}, "reaction_energy_eV": {"rev-vdW-DF2": 0.37, "r²SCAN+rVV10": 0.42, "optB88-vdW": 0.44, "RPBE": -0.34, "range": "0.78 eV, 199% of their mean size (0.07 eV without RPBE)", "signs": "differ, but only by RPBE's"}, "rates": {"about": "By transition-state theory, at kT/h over the highest in free energy of the top and the two sides, with no tunnelling, diffusion or count of equivalent paths. Where two fragments meet, a constant is per site, and is to be multiplied by both coverages. The adsorbate's atoms vibrate harmonically on a rigid slab, with imaginary modes and those under 50 cm⁻¹ raised to that, which understates the entropy of what is loosely bound.", "°C": [200, 300, 400], "forward": {"rev-vdW-DF2_zero_point_change_to_the_top_eV": -0.03, "rev-vdW-DF2_prefactor_over_the_top_at_300_°C_per_s": "1.4e+15", "log10_rate_constant_per_s": {"rev-vdW-DF2": [7.9, 9.2, 10.2], "r²SCAN+rVV10": [6.7, 8.3, 9.4], "optB88-vdW": [8.2, 9.5, 10.4], "RPBE": [13.0, 13.1, 13.1], "range": [6.3, 4.8, 3.7], "range_without_RPBE": [1.5, 1.2, 1.0]}}, "backward": {"rev-vdW-DF2_zero_point_change_to_the_top_eV": 0.04, "rev-vdW-DF2_prefactor_over_the_top_at_300_°C_per_s": "6.1e+12", "log10_rate_constant_per_s": {"rev-vdW-DF2": [8.9, 9.6, 10.0], "r²SCAN+rVV10": [8.3, 9.1, 9.6], "optB88-vdW": [9.9, 10.4, 10.8], "RPBE": [6.4, 7.1, 7.6], "range": [3.5, 3.3, 3.2], "range_without_RPBE": [1.6, 1.3, 1.2]}}}, "in_rev-vdW-DF2": {"apart": {"Al(Me-amd)(CH3)*": "Al to 3 Rh; N to 1 Rh (×2); C to 1 Rh", "Al(Me-amd)*": "Al to 3 Rh", "CH3*": "C to 3 Rh"}, "along_the_path": {"top": {"eV_against_the_top_on_the_structures_mesh": 0.0, "parting_Al1–C2_Å": 3.11, "bonded": "Al to 4 Rh; C to 1 Rh"}, "after": {"eV_against_the_top_on_the_structures_mesh": -0.12, "parting_Al1–C2_Å": 2.92, "bonded": "Al to 3 Rh; C to 2 Rh; H to 1 Rh"}}, "at_the_top": {"bonds_to_the_slab_Å": {"Al1–Rh(s)": [2.42, 2.44, 2.89, 3.04], "C2–Rh(s)": [2.09]}, "own_bonds_Å": {"Al1–N10": 1.93, "C6–N10": 1.44, "Al1–C11": 2.35, "N10–C11": 1.34, "C11–C12": 1.49, "Al1–N16": 1.93, "C11–N16": 1.34, "N16–C17": 1.44}, "bader_charge_e": 1.05, "bader_charges_e": {"Al1": 2.06, "C2": -0.2, "C6": 0.37, "N10": -1.36, "C11": 0.99, "C12": 0.01, "N16": -1.36, "C17": 0.37}, "work_function_eV": {"clean": 5.43, "with_it": 3.62}, "d_band_centre_of_the_bonded_atoms_when_clean_eV": -1.77, "largest_move_of_a_slab_atom_Å": 0.22, "wavenumbers_cm-1": "67i 9 29 43 52 68 98 106 120 126 136 140 185 190 231 258 270 319 433 511 550 581 586 642 674 798 930 1010 1065 1087 1107 1126 1137 1164 1255 1330 1346 1370 1383 1401 1416 1427 1440 1441 1442 1444 1502 1510 2677 2891 2895 2918 2938 2939 2947 2986 2991 2992 3015 3049", "structure_Å": "Al1 0.00 0.00 1.97; C2 -2.89 1.15 2.11; H3 -2.48 2.02 2.65; H4 -4.00 1.27 2.11; H5 -2.69 0.21 2.66; C6 -0.97 -2.32 3.96; H7 -1.06 -2.97 3.08; H8 -1.97 -2.22 4.41; H9 -0.31 -2.84 4.68; N10 -0.42 -1.05 3.54; C11 -0.24 0.02 4.31; C12 -0.55 0.09 5.77; H13 0.08 0.83 6.28; H14 -1.61 0.39 5.90; H15 -0.43 -0.89 6.25; N16 0.22 1.04 3.58; C17 0.47 2.38 4.05; H18 -0.43 2.86 4.47; H19 1.27 2.40 4.81; H20 0.81 2.98 3.19; Rh(s) -0.68 -1.24 -0.01; Rh(s) -2.00 1.12 0.22; Rh(s) 2.03 -1.19 0.06; Rh(s) 0.72 1.18 -0.01"}}, "notes": ["Another path has a saddle in rev-vdW-DF2, at +0.43 eV from this top.", "In RPBE the top lies below the reactants or the products, so the barrier is only the rise to the higher of those."], "run_times": ["a search for a fragment's poses with the learned potential PET-MAD (84 atoms): 607 s on 16 vCPUs (Intel Xeon).", "a search for a step's saddles with the learned potential PET-MAD, 2 runs (84 atoms): 1,119 to 1,740 s each on 16 vCPUs (AMD EPYC, Intel Xeon).", "rev-vdW-DF2 search for a saddle and its ends in our DFT code, with the learned potential PET-MAD choosing the steps, 4 runs (84 atoms): 341 to 1,453 s each on 16 vCPUs (AMD EPYC, Intel Xeon).", "rev-vdW-DF2 relaxation of a slab in our DFT code (64 atoms): 27 s on 16 vCPUs (AMD EPYC).", "rev-vdW-DF2 single point on a slab in our DFT code, with a search for lower electronic states, 3 runs (64 to 84 atoms): 18 to 1,205 s each on 16 vCPUs (AMD EPYC, Intel Xeon).", "r²SCAN+rVV10 single point on a slab in our DFT code, with a search for lower electronic states, 2 runs (64 to 84 atoms): 101 to 171 s each on 16 vCPUs (AMD EPYC).", "optB88-vdW single point on a slab in our DFT code, with a search for lower electronic states, 2 runs (64 to 84 atoms): 40 to 51 s each on 16 vCPUs (AMD EPYC).", "RPBE single point on a slab in our DFT code, with a search for lower electronic states, 2 runs (64 to 84 atoms): 29 to 56 s each on 16 vCPUs (AMD EPYC).", "searches for saddles and their ends with a learned potential, and not DFT (84 atoms): 35 s on one shared H100.", "rev-vdW-DF2 force constants of an adsorbate by finite differences in our DFT code, 4 runs (84 atoms): 516 to 828 s each on 16 vCPUs (AMD EPYC)."]}